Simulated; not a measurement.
{"formula": "Y2TeS2", "space_group": "P-3m1", "property": "effective masses", "method": {"name": "r²SCAN+rVV10 without spin–orbit coupling or phonons, as the bare bands' conductivity masses, averaged over each edge's carriers at 300 K", "program": "The DFT code and BoltzTraP2 26.3.1", "known_error": "In our tests against HSE06 with spin–orbit coupling, r²SCAN's mean masses were 8% off for the electrons of 12 semiconductors and 13% off for the holes of nine, which were mostly too light."}, "notes": ["A carrier's mass is the harmonic mean over directions.", "The distance to the next band is the least at one k-point, among the states within 0.1 eV of the edge.", "Spin–orbit coupling on its heavy atoms can change the masses markedly.", "The remaining notes are on the crystal's structure and ground state.", "The gap in r²SCAN+rVV10 is typically 20 to 30% too narrow, by our tests."], "structure": {"cell": {"a": 4.461, "c": 7.632}, "sites": [["Y", "2d", "1/3", "2/3", 0.2679], ["Te", "1a", 0, 0, 0], ["S", "2d", "1/3", "2/3", 0.6344]], "relaxed_in": "r²SCAN+rVV10", "starting_structure": "a calculated one from the Open Quantum Materials Database"}, "values": {"electron_mass_mₑ": 0.65, "electron_masses_by_direction_mₑ": {"in the ab plane": 0.58, "along c": 0.89}, "electron_density_of_states_mass_mₑ": 1.0, "effective_density_of_conduction_states_at_300_K_per_cm3": 2.6e+19, "conduction_bottom_at": "K", "distance_to_the_next_conduction_band_eV": 1.2, "hole_mass_mₑ": 0.49, "hole_masses_by_direction_mₑ": {"in the ab plane": 0.56, "along c": 0.4}, "hole_density_of_states_mass_mₑ": 0.46, "effective_density_of_valence_states_at_300_K_per_cm3": 7.8e+18, "valence_top_at": "Γ", "distance_to_the_next_valence_band_eV": 0.26}, "ground_state": {"method": "r²SCAN+rVV10", "program": "dft", "energy_above_hull_meV_per_atom": 17, "magnetic_order": "none"}, "run_times": {"this_property": ["r²SCAN+rVV10 single point with band energies, 3 runs (5 atoms, 75 k-points): from 6 s (bands at 29 k-points) to 10 s (bands at 209 k-points) on 4 vCPUs (AMD EPYC), summing to 23 s.", "r²SCAN+rVV10 single point with band energies, 3 runs (5 atoms, 75 k-points): from 5 s (bands at 250 k-points) to 8 s (bands at 320 k-points) on 16 vCPUs (AMD EPYC), summing to 19 s.", "BoltzTraP2, band interpolation and Boltzmann transport (5 atoms, 5 bands, 502 irreducible k-points): 40 s on 4 vCPUs (AMD EPYC).", "Together these used 9.3 vCPU-minutes."]}}